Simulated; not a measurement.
{"formula": "CaAl4S7", "space_group": "Pmn2_1", "property": "point defect", "of": {"defect": "interstitial H"}, "method": {"name": "HSE06 supercell at one k-point, with the atoms held where r²SCAN left them after a search in PBEsol, and corrected for its size", "program": "VASP 6.6.1, with our DFT code for the band gap and the permittivities, and pydefect 0.10.1 for the correction", "known_error": "Hydrogen's levels were 0.09 eV from measured ones on average in eight semiconductors, though in wide gaps it came out deep where a shallow state is also seen."}, "notes": ["Charges from +1 to −1 were calculated, in a supercell of 96 atoms whose images lie 12.5 Å apart. There, at one mean-value k-point, away from Γ, VASP relaxed eleven defect structures with PBEsol, and then, with r²SCAN, the best at each charge that the defect held. A relaxation stops, often at its first step in the second functional, once it is predicted to gain under 4 meV more in the first or 8 meV in the second, and that gain is counted. One that runs out of steps may have up to 50 meV left. The size correction (after Kumagai and Oba) uses a static permittivity of 6.9 to 8.2 by axis.", "Only its likeliest places were calculated, so a lower one may have been missed. Only the nearest neighbours are listed, so longer bonds may be left out.", "The remaining notes are on the crystal's structure and ground state.", "The gap in r²SCAN is typically 20 to 30% too narrow, by our tests."], "caution": "Some of these results are doubtful; see the notes after them.", "structure": {"cell": {"a": 15.119, "b": 6.263, "c": 6.065}, "sites": [["Ca", "2a", 0, 0.0793, 0], ["Al", "4b", 0.1203, 0.6522, 0.2228], ["Al", "4b", 0.2493, 0.8352, 0.7341], ["S", "2a", 0, 0.812, 0.3603], ["S", "4b", 0.1184, 0.7286, 0.8612], ["S", "4b", 0.1191, 0.3064, 0.3114], ["S", "4b", 0.2448, 0.8176, 0.3543]], "relaxed_in": "r²SCAN", "starting_structure": "a guess, made by putting other elements into another crystal's structure, and relaxing or resizing it with learned potentials"}, "values": {"host_band_gap_eV": 4.52, "stable_charges": [1, -1], "transition_levels": [{"charges": "+1/-1", "above_valence_band_eV": 2.48, "below_conduction_band_eV": 2.04}]}, "ground_state": {"method": "r²SCAN", "program": "our DFT code", "energy_above_hull_meV_per_atom": 53, "magnetic_order": "none"}, "notes_on_the_results": {"notes": ["VASP then ran HSE06 on three of the defect's structures and on the perfect cell, with the atoms held. Those are the states that were stable in r²SCAN or might become so, and the hybrid hasn't tested any other charge. The valence-band top is the perfect cell's highest level, moved by r²SCAN's step from its k-point to the true top, and the gap of 4.5 eV is HSE06's by our DFT code.", "As the Fermi level rises through the gap, the defect's charge goes from +1 to −1. (+1/−1) lies 2.48 eV above the valence-band top and 2.04 eV below the conduction-band bottom. It takes more than one electron at once (negative U), and there the charge 0 lies 1.18 eV higher.", "Counting from the valence-band top, the study from r²SCAN's energies, in the same gap, has (+1/−1) at 2.46 eV.", "At a charge of +1, it has 1 S at 1.36 Å. At a charge of −1, it has 2 Al at 1.84 to 1.93 Å and 1 Ca at 2.31 Å.", "HSE06 often makes so wide a gap too narrow, by a few tenths of an eV or, in the widest, by over 2 eV, so levels may lie further from one edge or both than is given, and one just inside the true gap may be missed."]}, "run_times": {"this_property": ["Our DFT code, r²SCAN single point (24 atoms, 18 k-points): 22 s on 4 vCPUs (AMD EPYC).", "Our DFT code, HSE06 single point with band energies (24 atoms, 12 k-points, bands at 5 k-points): 2.7 min on 16 vCPUs (AMD EPYC).", "Our DFT code, r²SCAN single point with band energies (24 atoms, 36 k-points, bands at 4 k-points): 35 s on 4 vCPUs (AMD EPYC).", "Our DFT code, r²SCAN DFPT Γ-point phonons, permittivity and Born charges with their ground state (24 atoms, 18 k-points, further k-points of its own for the field's response): 76 s on 16 vCPUs (AMD EPYC).", "pydefect, finite-size charge corrections, 13 runs: 2 to 4 s each on 4 vCPUs (AMD EPYC), summing to 33 s.", "Its runs, timed or not, include those on the perfect crystal, and the semilocal search for the defect's structures."]}}